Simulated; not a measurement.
{"formula": "Sc2CoAl4Ge2", "space_group": "I4/mmm", "property": "relaxed structure and formation energy", "method": {"name": "r²SCAN", "program": "dft", "known_error": "On alloys and other crystals with few anions or none in our tests, it missed measured formation enthalpies by 0.05 eV per atom and volumes by 1.5% on average. Its competing phases and elements may have used one too. Put on one zero, their energies agreed within 0.13 meV per atom in nine of ten, but about one magnetic run in fifty ended in another state."}, "notes": ["A learned potential took the relaxation's first steps, and DFT finished it. No distortion of lower symmetry was looked for, except any that an order of spins or orbitals brings, so the crystal may be unstable against one.", "The hull is built from a list of measured and predicted phases of these elements, in the same method. Most of those were relaxed by a learned potential and then loosely by DFT, which in a few left the potential's cell as it was.", "In our tests the cohesive energies of 22 transition metals missed by 0.4 eV per atom on average, and a compound carries its elements' errors in proportion.", "The states at the Fermi level are averaged over about 0.1 eV.", "The formation energy is relative to hcp Sc (ferromagnetic in r²SCAN, unlike the real metal; the moments lower that metal by about 40 meV per Sc atom), ferromagnetic fcc Co (lower in r²SCAN than its usual form), fcc Al and diamond Ge.", "Our list of phases has no other structure of this formula, so none was compared.", "r²SCAN puts the magnetic metals Cr, Fe and Co too low in energy beside many of their compounds, so one that has been made can seem unstable, most of all where that element is among its competing phases. In our tests, the formation energies of CoSb, Co₂P, Zr₂Co, HfCo₂, FeGe, FeSi and Cr₃Si lay about 0.1 to 0.2 eV per atom above measured ones, but those of Pt's alloys with Cr or Fe (CrPt₃, FePt, FePt₃ and Fe₃Pt) lay about as far below."], "values": {"formation_energy_eV_per_atom": -0.622, "energy_above_hull_meV_per_atom": 0, "cohesive_energy_eV_per_atom": 4.5, "band_gap_eV": 0.0, "states_at_fermi_level_per_eV_per_atom": 0.22, "unenhanced_sommerfeld_coefficient_mJ_per_K2_per_mol_of_atoms": 0.52, "density_g_per_cm3": 4.41, "volume_Å3_per_atom": 16.8, "magnetic_order": "none", "dimensions_of_bonding": 3, "is_polar": false, "nearest_neighbours_Å": {"Co–Al": 2.38, "Sc–Ge": 2.75}, "neighbours": {"Sc": "5 Ge (1 at 2.75 and 4 at 2.85 Å) and 4 Al at 2.96 Å", "Co": "8 Al at 2.38 Å [cube]", "Al": "2 Co at 2.38 Å, 5 Al (1 at 2.57 and 4 at 2.84 Å), 2 Ge at 2.76 Å and 2 Sc at 2.96 Å", "Ge": "5 Sc (1 at 2.75 and 4 at 2.85 Å) and 4 Al at 2.76 Å"}, "shortest_distances_of_other_pairs_Å": {"Sc–Co": 3.46, "Sc–Sc": 3.77}, "lowest_mixture_of_other_formulas": [{"formula": "ScAlGe", "space_group": "Cmcm", "share_of_atoms": 0.467, "formation_energy_eV_per_atom": -0.639, "structure_is_from": "the Materials Project"}, {"formula": "Co2Al5", "space_group": "P6_3/mmc", "share_of_atoms": 0.311, "formation_energy_eV_per_atom": -0.408, "structure_is_from": "the Materials Project"}, {"formula": "Sc3CoAl3Ge2", "space_group": "P-62m", "share_of_atoms": 0.2, "formation_energy_eV_per_atom": -0.765, "structure_is_from": "OQMD"}, {"formula": "Ge", "share_of_atoms": 0.022}], "energy_above_that_mixture_meV_per_atom": -44}, "structure": {"cell": {"a": 4.014, "c": 18.774}, "sites": [["Sc", "4e", 0, 0, 0.1841], ["Co", "2a", 0, 0, 0], ["Al", "8g", 0, 0.5, 0.0683], ["Ge", "4e", 0, 0, 0.3306]], "relaxed_in": "r²SCAN", "before_relaxation": {"source": "a calculated one, made by putting other elements into a structure from the Materials Project or the Crystallography Open Database and relaxing it with the learned potential PET-OMat", "space_group": "I4/mmm", "cell": {"a": 4.027, "c": 19.013}, "sites": [["Sc", "4e", 0, 0, 0.185], ["Co", "2a", 0, 0, 0], ["Al", "8g", 0, 0.5, 0.0689], ["Ge", "4e", 0, 0, 0.3304]]}}, "notes_on_the_results": {"notes": ["The relaxed crystal is itself among the listed phases, one from our own calculations.", "No lower state came from starting with parallel or opposed spins."]}, "run_times": {"relaxation_and_ground_state": ["r²SCAN single point, 8 runs: from 9 s (9 atoms, 200 k-points, light settings) to 26 s (18 atoms, 100 k-points, spin-polarised, light settings) on 4 vCPUs, summing to 1.8 min.", "r²SCAN single point, 2 runs (18 atoms, 100 k-points, spin-polarised, light settings): 13 s each on 16 vCPUs (AMD EPYC).", "r²SCAN relaxation (9 atoms, 243 k-points, 5 steps): 17 s on 4 vCPUs (AMD EPYC).", "r²SCAN single point with band energies (9 atoms, 400 k-points, bands at 157 k-points): 11 s on 16 vCPUs (AMD EPYC).", "Together these used 18 vCPU-minutes."]}}